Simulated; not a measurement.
{"formula": "ScNb3Sn2C2", "space_group": "P3m1", "property": "plasma frequency and Fermi velocity", "method": {"name": "r²SCAN", "program": "The DFT code and BoltzTraP2 26.3.1", "known_error": "In our tests on 28 metals, its plasma frequencies missed the measured ones by 13% in the median and were mostly too high, most of all in the magnets Fe and FeSn, at 1.7 and 2.6 times the measured."}, "notes": ["BoltzTraP2 interpolated the bands from 198 irreducible k-points. The sums over the Fermi surface are at 300 K, without spin–orbit coupling. The plasma frequency is Drude's, unscreened. All electrons are taken to have one mean free path λ, which isn't calculated. Correlations that make electrons heavier are left out."], "structure": {"cell": {"a": 3.263, "c": 14.106}, "sites": [["Sc", "1a", 0, 0, 0], ["Nb", "1a", 0, 0, 0.3391], ["Nb", "1b", "1/3", "2/3", 0.501], ["Nb", "1b", "1/3", "2/3", 0.8285], ["Sn", "1a", 0, 0, 0.6647], ["Sn", "1b", "1/3", "2/3", 0.1746], ["C", "1c", "2/3", "1/3", 0.4198], ["C", "1c", "2/3", "1/3", 0.9108]], "relaxed_in": "r²SCAN", "starting_structure": "a calculated one from the Open Quantum Materials Database"}, "values": {"plasma_frequency_eV": 4.19, "rms_fermi_velocity_1e5_m_per_s": 5.16, "resistivity_times_mean_free_path_1e-16_ohm_m2": 15.5, "lowest_plasma_frequency_eV": 2.09, "highest_plasma_frequency_eV": 4.92, "resistivity_times_mean_free_path_along_best_axis_1e-16_ohm_m2": 11.6, "resistivity_times_mean_free_path_along_worst_axis_1e-16_ohm_m2": 49.1}, "ground_state": {"method": "r²SCAN", "program": "dft", "energy_above_hull_meV_per_atom": 15, "magnetic_order": "none"}, "notes_on_the_results": {"notes": ["The plasma frequency is 4.92 eV in the ab plane and 2.09 along c, with a root mean square of 4.19. On their own k-mesh, these sums have 0.41 states per eV and atom at the Fermi level.", "The resistivity times λ is 11.6 × 10⁻¹⁶ Ω m² in the ab plane and 49.1 along c, with a harmonic mean of 15.5."]}, "run_times": {"this_property": ["r²SCAN single point with band energies (8 atoms, 432 k-points, bands at 88 k-points): 25 s on 4 vCPUs (Intel Xeon).", "r²SCAN single point with band energies, 2 runs (8 atoms, 432 k-points): 10 s (bands at 320 k-points) and 20 s (bands at 198 k-points) on 16 vCPUs.", "BoltzTraP2, band interpolation and Boltzmann transport, 2 runs (8 atoms, 6 bands): 5 s (88 irreducible k-points) and 6 s (198 irreducible k-points) on 4 vCPUs (Intel Xeon).", "Together these used 10 vCPU-minutes."]}}